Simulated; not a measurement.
{"subject": "A step of wet etching: the Ge–H bond of GeH₂(SiH₃)–H, attacked in water by H₂O₂, as an oxidant, with 3 further water molecules", "context": "The cluster is a free molecule that stands for one site of SiGe, with no lattice to hold it. The etchant is met in peroxide baths. Clusters and etchants are crossed systematically, so this needn't be a workable etch, and one step's rate isn't a film's etch rate.", "cluster_smiles": "[SiH3][GeH2:1][H:2]", "etchant_smiles": "[OH:3][OH:4]", "numbered_atoms": "1 is the centre, 2 leaves it, and 3 or an atom like it attacks, and parts from 4. Protons on N, O, S and halogens are free to move, so the names are of the starting forms.", "total_charge": 0, "method": {"search": "A learned potential (OrbMol-v2), with a correction for the solvent that we fitted to DFT, searched at random for the complexes, intermediates and saddles, with protons passing directly or by way of the other molecules. It kept only paths on which the named etchant breaks the named bond, though a water may bind the centre too, and which leave the cluster's other bonds whole. So an attack by another of the molecules, on another bond or on a capping group may be faster. Most of that search ran on a quicker network that we taught to copy the potential, which then refined the lowest. All structures are closed shells, so no path by way of radicals, or of the solid's own electrons and holes, was searched.", "structures_and_vibrations": "B3LYP-D4 in PySCF, in a C-PCM continuum of water with SMD's radii (but at least 2 Å for metals), then converged the lowest candidates, followed each saddle downhill to both its ends by relaxations in short steps, and gave the vibrations, by differences of its forces. Its basis is def2-SVP on H to F, and def2-TZVP on heavier atoms without the main groups' f functions, with diffuse functions on N, chalcogens and halogens. Every structure, vibration and energy here is from DFT or beyond. ", "energies": "Final energies are single points by PySCF, in the def2-TZVPD basis with density fitting, in SMD's continuum of water at 25 °C, with SMD18's radii for Br and I and at least 2 Å for each metal. Elements past Kr have def2's scalar-relativistic core potentials, and there is no other relativity, no spin–orbit coupling and no counterpoise correction. The second continuum is C-PCM, with 1.2 times the van der Waals radii (1.32 Å for H, and at least 2.4 Å for metals) and no surface tensions. The values in a vacuum are on the same structures. There most ions with two or more negative charges don't bind their last electrons, which only the basis holds in. CCSD(T) is a composite estimate of its basis limit in a vacuum, with ωB97M-V's solvation energy added: Hartree–Fock in quadruple zeta, MP2's correlation extrapolated from triple and quadruple zeta (both by PySCF), and Psi4's DLPNO-CCSD(T) less its local MP2 in triple zeta, with its normal cut-offs, but for a tight one on pairs and looser ones on triples. The bases are jun-cc-pV(n+d)Z for H, B to F and Al to Cl, cc-pwCVnZ for the d block, and aug-cc-pwCVnZ less its highest diffuse shell for the heavier p block, with core potentials from Cu on. The d block's outer cores and the heavier p block's d shells are correlated, and other cores are frozen. On 14 small reactions of ours, the local approximation was 0.014 eV (0.6% of their mean size) from canonical CCSD(T) on average, and at most 0.04 eV (3%), and bound every complex a little too weakly.", "charges_and_bond_orders": "Charges, Wiberg's bond orders (both in intrinsic atomic orbitals) and frontier levels are ωB97M-V's in SMD. Atoms are numbered by their lines in that point's own structure, and angles are in degrees.", "free_energies": "A free energy adds to each method's energy the zero-point and thermal terms of a rigid rotor and harmonic oscillator, with Grimme's free-rotor entropy for soft modes, at 1 mol/L. Each state is the lowest arrangement that was found for it, with no symmetry number or entropy of conformers, so values are for one bond. Changes of conformer and of hydrogen bonds, the moves of protons away from an intermediate's centre or within the reactants' and products' complexes, and a metal's uptake of water are all taken to be fast.", "barriers_and_rates": "The barrier is the largest rise in free energy along the path, from the separate reactants, their complex, or any intermediate that is reached before that rise's top. B3LYP-D4, with estimated thermal terms, judges which minima off the path are so reached. But where such a minimum seemed deep enough to raise the barrier, and its way in lay within about 30 kJ/mol of that top, ωB97M-V at 25 °C settles it for all methods. Every method's barrier is along the path that is lowest by ωB97M-V, which needn't be its own lowest. Rates are Eyring's, with no tunnelling or recrossing. The continuum is that of pure water at 25 °C at every temperature, which is a rough stand-in for a hot or concentrated bath, and its own entropy is counted in the energy. Bringing molecules together costs a gas's entropy here, so a barrier from the separate reactants probably grows too fast with temperature, by roughly 15 kJ/mol in 100 K, and these rates give no reliable activation energy."}, "known_errors": "These calculations missed their check against measurements, in every method. On 31 measured rates of molecules in water, ωB97M-V's barriers are 13 kJ/mol (17%) off on average, which is over a hundredfold in rate. It orders 49 of 53 clearly different pairs of molecules' rates rightly, but its differences are about as far off as the measured ones are large. Against 19 etch rates of Si, Ge and their compounds, each taken as one site's barrier, it's 27 kJ/mol (30%) off, and orders only 16 of 21 clear pairs rightly, so it doesn't predict selectivities. Its 22 activation energies are 30 kJ/mol (51%) too low on average. No molecule tested an oxidation, fluoride's attack on Si, or any bond of Si or Ge but Si–O, and nothing tested HfO₂, ZrO₂, a low-k film or any III–V compound but AlN. For bonds of Ge, ωB97M-V rightly makes SiGe slower than Si in TMAH, but with a barrier 40 kJ/mol (46%) too high. That of Ge in H₂O₂ is 57 (83%) too high, which wrongly makes it slower than Si there, though it really etches far faster. In our oxidations by peroxides, ωB97M-V is on average 14 kJ/mol (about 12% of the barrier) above CCSD(T) at 100 highest saddles whose O–O is over 1.7 Å, by up to 49, but on average level with it at 292 shorter ones. So a barrier with a long O–O is probably too high, and its choice between two mechanisms with unlike O–O lengths is unreliable. The products' complex is the lowest oxidised form that was found, which may lie further steps beyond the last saddle. In our own tests, three new searches in place of the one, with an earlier and less thorough way of following them up, moved 102 barriers by 4 kJ/mol (6%) on average, 13 of them by over 10, and by at most 26. Converging and vibrating the structures again in a triple-zeta basis on every atom moved 21 smaller cases' barriers by 1.2 kJ/mol (1.4%) on average, and by at most 4. The forces leave out the grid's response. Adding it, on a finer grid, moved 34 structures' free energies by 0.3 kJ/mol on average (0.4% of a typical barrier), and by at most 3.", "separate_reactants": {"about": "The zero of every level is the cluster alone at 1 mol/L, and the etchant together with its waters at 1 mol/L, each in the continuum.", "cluster": {"centre": "Ge2", "centre's_charge": 0.23, "centre's_neighbours": [{"atoms": "Ge2–H6", "group": "H, which leaves", "length_ang": 1.542, "bond_order": 0.97, "charge": -0.09}, {"atoms": "Ge2–Si1", "group": "SiH₃", "length_ang": 2.39, "bond_order": 1.01, "charge": 0.43, "angle_from_the_leaving_atom": 111}, {"atoms": "Ge2–H7", "group": "H", "length_ang": 1.542, "bond_order": 0.97, "charge": -0.09, "angle_from_the_leaving_atom": 108}, {"atoms": "Ge2–H8", "group": "H", "length_ang": 1.542, "bond_order": 0.97, "charge": -0.09, "angle_from_the_leaving_atom": 108}], "highest_filled_eV": -10.049, "lowest_empty_eV": 1.314}, "etchant_with_its_waters": {"molecules": "H₂O₂ + 3 H₂O", "highest_filled_eV": -10.452}}, "mechanism": "oxidation in one step", "lowest_path_found": [{"point": "the reactants' complex", "molecules": "GeSiH₆ + H₂O₂ + 3 H₂O", "free_energy_at_25_C_kJ_per_mol": {"ωB97M-V": 28.3, "PBE0-D3(BJ)": 28.5, "r²SCAN-D4": 28.3, "LC-ωPBE-D3(BJ)": 28.2, "CCSD(T)": 30.8, "ωB97M-V in C-PCM": 35.4}, "energy_without_thermal_terms_by_ωB97M-V_kJ_per_mol": -16.9, "centre": "Ge2", "centre's_charge": 0.21, "centre's_neighbours": [{"atoms": "Ge2–H3", "group": "H, which leaves", "length_ang": 1.543, "bond_order": 0.97, "charge": -0.09}, {"atoms": "Ge2–Si1", "group": "SiH₃", "length_ang": 2.39, "bond_order": 1.01, "charge": 0.43, "angle_from_the_leaving_atom": 111}, {"atoms": "Ge2–H12", "group": "H", "length_ang": 1.544, "bond_order": 0.97, "charge": -0.08, "angle_from_the_leaving_atom": 108}, {"atoms": "Ge2–H13", "group": "H", "length_ang": 1.54, "bond_order": 0.97, "charge": -0.09, "angle_from_the_leaving_atom": 108}], "imaginary_modes_counted_as_real_per_cm": ["35i"]}, {"point": "saddle 1", "what": "Between the two ends of its descents, Ge2–O4 forms, H3–O4 forms, Ge2–H3 breaks, O4–O5 breaks, H14 moves from O4 to O6, H17 moves from O6 to O7, H19 moves from O7 to O8 and H20 moves from O8 to O5.", "unstable_mode_per_cm": "856i", "that_mode_mostly_changes": ["H3–O4", "Ge2–H3"], "free_energy_at_25_C_kJ_per_mol": {"ωB97M-V": 168.8, "PBE0-D3(BJ)": 131.5, "r²SCAN-D4": 92.1, "LC-ωPBE-D3(BJ)": 191.9, "CCSD(T)": 139.7, "ωB97M-V in C-PCM": 175.1}, "energy_without_thermal_terms_by_ωB97M-V_kJ_per_mol": 131.1, "centre": "Ge2", "centre's_charge": 0.3, "centre's_neighbours": [{"atoms": "Ge2–H3", "group": "H, which leaves", "length_ang": 1.678, "bond_order": 0.58, "charge": 0.06}, {"atoms": "Ge2–Si1", "group": "SiH₃", "length_ang": 2.39, "bond_order": 0.99, "charge": 0.45, "angle_from_the_leaving_atom": 105}, {"atoms": "Ge2–O4", "group": "OH(O)", "length_ang": 2.931, "bond_order": 0.14, "charge": -0.47, "hydrogen_bonds_accepted": 0, "angle_from_the_leaving_atom": 9}, {"atoms": "Ge2–H12", "group": "H", "length_ang": 1.539, "bond_order": 0.96, "charge": -0.07, "angle_from_the_leaving_atom": 106}, {"atoms": "Ge2–H13", "group": "H", "length_ang": 1.541, "bond_order": 0.96, "charge": -0.06, "angle_from_the_leaving_atom": 103}], "other_changing_bonds": [{"atoms": "H3–O4", "length_ang": 1.297, "bond_order": 0.35}, {"atoms": "O4–O5", "length_ang": 1.803, "bond_order": 0.6}]}, {"point": "the products' complex", "molecules": "GeSiH₆O + 4 H₂O", "free_energy_at_25_C_kJ_per_mol": {"ωB97M-V": -334.9, "PBE0-D3(BJ)": -336.1, "r²SCAN-D4": -335.2, "LC-ωPBE-D3(BJ)": -336.7, "CCSD(T)": -339.9, "ωB97M-V in C-PCM": -331.7}, "energy_without_thermal_terms_by_ωB97M-V_kJ_per_mol": -389.3, "centre": "Ge2", "centre's_charge": 0.66, "centre's_neighbours": [{"atoms": "Ge2–H3", "group": "H(O), which leaves", "length_ang": 2.378, "bond_order": 0, "charge": 0.38}, {"atoms": "Ge2–Si1", "group": "SiH₃", "length_ang": 2.397, "bond_order": 0.97, "charge": 0.4}, {"atoms": "Ge2–O4", "group": "OH", "length_ang": 1.833, "bond_order": 0.73, "charge": -0.86, "hydrogen_bonds_accepted": 1}, {"atoms": "Ge2–H12", "group": "H", "length_ang": 1.539, "bond_order": 0.95, "charge": -0.09}, {"atoms": "Ge2–H13", "group": "H", "length_ang": 1.544, "bond_order": 0.94, "charge": -0.1}], "imaginary_modes_counted_as_real_per_cm": ["16i"]}], "barrier": {"at_25_C_kJ_per_mol": {"ωB97M-V": 168.8, "PBE0-D3(BJ)": 131.5, "r²SCAN-D4": 92.1, "LC-ωPBE-D3(BJ)": 191.9, "CCSD(T)": 139.7, "ωB97M-V in C-PCM": 175.1}, "range_over_the_methods_kJ_per_mol": 99.8, "that_range_as_percent_of_ωB97M-V's_barrier": 59, "by_ωB97M-V_it_runs": "from the separate reactants to saddle 1", "its_parts_by_ωB97M-V_kJ_per_mol": {"energy_in_a_vacuum": 96.4, "the_continuum": 34.7, "zero_point_energy": -7.4, "thermal_enthalpy": 1.4, "minus_T_times_entropy": 43.7}, "the_same_rise_by_the_structures'_B3LYP-D4_kJ_per_mol": 121.4}, "rates": [{"celsius": 25, "barrier_by_ωB97M-V_kJ_per_mol": 168.8, "log10_of_the_rate_per_second_with_1_mol_per_L_of_etchant": {"ωB97M-V": -16.8, "PBE0-D3(BJ)": -10.2, "r²SCAN-D4": -3.3, "LC-ωPBE-D3(BJ)": -20.8, "CCSD(T)": -11.7, "ωB97M-V in C-PCM": -17.9}, "log10_of_the_dilute_rate_constant_from_the_separate_reactants_by_ωB97M-V_L_per_mol_s": -16.8}, {"celsius": 80, "barrier_by_ωB97M-V_kJ_per_mol": 177.6, "log10_of_the_rate_per_second_with_1_mol_per_L_of_etchant": {"ωB97M-V": -13.4, "PBE0-D3(BJ)": -7.9, "r²SCAN-D4": -2.1, "LC-ωPBE-D3(BJ)": -16.8, "CCSD(T)": -9.1, "ωB97M-V in C-PCM": -14.3}}], "net_reaction": {"about": "That bond's reaction with the neutral reagent, between separate molecules in the continuum with no explicit water, each at 1 mol/L but for water, which is pure. The path's own products may differ from these, as by taking up water. Against eight measured equilibria, ωB97M-V's net reactions are 28 kJ/mol (109%) too favourable for the four in which HF replaces a borate's OH, and 6 (47%) off on average for the rest.", "smiles": "OO + [SiH3][GeH3] >> O + [OH][GeH2][SiH3]", "free_energy_at_25_C_kJ_per_mol": {"ωB97M-V": -351.4, "PBE0-D3(BJ)": -346.1, "r²SCAN-D4": -346.3, "LC-ωPBE-D3(BJ)": -351.9, "CCSD(T)": -360.5, "ωB97M-V in C-PCM": -344.6}, "energy_without_thermal_terms_by_ωB97M-V_kJ_per_mol": -367.7}, "starts_in_the_search": 8520, "doubts": ["Some of these results are doubtful; see the notes after them."], "series": ["Ge–H, with H or SiH₃ on the centre, in which what changes is the number of SiH₃ groups on the centre", "Ge(SiH₃)–H, with H or OH on the centre, in which what changes is the number of OH groups on the centre", "Ge(SiH₃)–H, with H or F on the centre, in which what changes is the number of F groups on the centre", "GeH₂(SiH₃)–H with each etchant"], "structures_ang": {"the separate cluster": ["Si -0.064 -1.006 -0.659", "Ge 0.063 0.990 0.649", "H -1.444 -1.201 -1.174", "H 0.865 -0.924 -1.816", "H 0.305 -2.189 0.162", "H -0.323 2.220 -0.197", "H 1.495 1.201 1.182", "H -0.896 0.911 1.854"], "the reactants' complex": ["Si -2.750 1.067 -0.285", "Ge -0.650 2.075 0.251", "H -0.292 1.838 1.732", "O -0.483 -1.374 -1.703", "O -0.624 -2.523 -0.840", "O -0.087 -1.487 1.587", "O 2.314 -0.198 1.050", "O 2.200 -1.091 -1.576", "H -2.832 -0.317 0.245", "H -2.956 1.035 -1.756", "H -3.850 1.863 0.322", "H -0.721 3.599 0.019", "H 0.489 1.514 -0.619", "H 2.220 0.766 1.113", "H 0.506 -1.249 -1.736", "H -0.492 -2.134 0.070", "H -0.720 -0.820 1.893", "H 3.085 -0.417 1.598", "H 0.759 -0.998 1.463", "H 2.560 -0.410 -2.163", "H 2.325 -0.738 -0.665"], "saddle 1": ["Si 1.008 -2.541 0.186", "Ge -0.545 -2.140 -1.586", "H -0.596 -0.472 -1.760", "O -0.719 0.782 -1.452", "O -0.821 2.553 -1.133", "O -1.723 0.317 0.966", "O 0.506 0.952 2.390", "O 1.408 2.545 0.375", "H 2.217 -1.710 -0.034", "H 0.382 -2.179 1.481", "H 1.390 -3.976 0.203", "H -1.995 -2.570 -1.298", "H -0.097 -2.628 -2.977", "H -1.128 0.601 -0.546", "H -0.644 2.815 -2.052", "H -1.940 -0.623 1.064", "H -0.935 0.468 1.551", "H 1.118 0.206 2.486", "H 0.910 1.533 1.694", "H 0.603 2.614 -0.211", "H 1.602 3.453 0.652"], "the products' complex": ["Si 0.975 -2.023 -0.406", "Ge -0.555 -1.184 -2.050", "H -0.683 1.074 -1.313", "O -1.347 0.344 -1.416", "O 0.461 2.350 -1.052", "O -2.350 0.023 1.064", "O 1.745 1.618 1.244", "O -0.174 0.310 2.676", "H 2.069 -1.046 -0.176", "H 0.261 -2.267 0.872", "H 1.562 -3.301 -0.887", "H -1.756 -2.114 -2.299", "H 0.127 -0.817 -3.385", "H -2.022 0.163 0.135", "H 1.119 2.380 -1.762", "H -0.978 0.196 2.104", "H -3.015 0.713 1.208", "H 0.969 2.097 -0.238", "H 2.420 0.961 1.014", "H 1.070 1.114 1.768", "H 0.103 -0.592 2.897"]}, "notes_on_the_results": {"doubts": ["The structures' own method gives a barrier 47 kJ/mol lower, so ωB97M-V's own saddle may lie elsewhere."]}, "run_times": ["search by a learned potential (OrbMol-v2) plus a model of solvation, 2 runs (13 to 21 atoms): 121 to 1,091 s each on 16 vCPUs (AMD EPYC).", "convergence of saddles, with the descents to their ends, by B3LYP-D4 in C-PCM water, in PySCF (21 atoms): 553 s on 8 vCPUs (AMD EPYC).", "relaxation of the lowest candidates by B3LYP-D4 in C-PCM water, in PySCF, 2 runs (21 atoms): 179 to 216 s each on 8 vCPUs (Intel Xeon).", "vibrations by B3LYP-D4 in C-PCM water, in PySCF, 3 runs (21 atoms): 294 to 413 s each on 16 vCPUs (AMD EPYC).", "search by a learned potential (OrbMol-v2) plus a model of solvation, 4 runs (3 to 9 atoms): 10 to 60 s each on 4 vCPUs (AMD EPYC).", "relaxation of the lowest candidates by B3LYP-D4 in C-PCM water, in PySCF, 5 runs (3 to 13 atoms): 14 to 130 s each on 4 vCPUs (AMD EPYC).", "vibrations by B3LYP-D4 in C-PCM water, in PySCF, 5 runs (3 to 13 atoms): 7 to 184 s each on 4 vCPUs (AMD EPYC, Intel Xeon).", "def2-TZVPD single points in PySCF, in four functionals in SMD water, and in ωB97M-V also in C-PCM and a vacuum, 8 runs (3 to 21 atoms): 18 to 433 s each on 4 vCPUs (AMD EPYC, Intel Xeon)."]}